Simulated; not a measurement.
{"formula": "GdCu2O4", "space_group": "I4_1/a", "property": "effective masses", "method": {"name": "r²SCAN without spin–orbit coupling or phonons, as the bare bands' conductivity masses, averaged over each edge's carriers at 300 K", "program": "The DFT code and BoltzTraP2 26.3.1", "known_error": "We have no test on magnets or on bands as narrow as its holes', whose masses depend strongly on the functional, and whose real carriers often hop as small polarons."}, "notes": ["A carrier's mass is the harmonic mean over directions.", "The distance to the next band is the least at one k-point, among the states within 0.1 eV of the edge.", "The masses are averaged over magnetic domains.", "Spin–orbit coupling on its heavy atoms can change the masses markedly.", "The moments are held in their order, which a real crystal may have lost at 300 K. Another order, even of nearly the same energy, can halve or double a heavy mass.", "Coordinates of k are in the reciprocal axes of the conventional cell.", "The remaining notes are on the crystal's structure and ground state.", "r²SCAN can choose the wrong magnetic order, or give one to a crystal that really has none."], "caution": "Some of these results are doubtful; see the notes after them.", "structure": {"origin_choice": 2, "cell": {"a": 5.692, "c": 9.613}, "sites": [["Gd", "4a", 0, 0.25, 0.125], ["Cu", "8d", 0, 0, 0.5], ["O", "16f", 0.145, 0.0365, 0.3238]], "relaxed_in": "r²SCAN", "starting_structure": "a calculated one from the Alexandria database"}, "values": {"electron_mass_mₑ": 1.1, "electron_masses_by_direction_mₑ": {"in the ab plane": 1.3, "along c": 0.89}, "electron_density_of_states_mass_mₑ": 1.6, "effective_density_of_conduction_states_at_300_K_per_cm3": 5.2e+19, "conduction_bottom_at": "zone-boundary point k = (0, 0, 1)", "distance_to_the_next_conduction_band_of_its_spin_eV": 0.47, "hole_mass_mₑ": 6.1, "hole_masses_by_direction_mₑ": {"in the ab plane": 8.3, "along c": 4.0}, "hole_density_of_states_mass_mₑ": 8.3, "effective_density_of_valence_states_at_300_K_per_cm3": 6e+20, "valence_top_at": "near k = (0.13, 0.24, 0.72)", "distance_to_the_next_valence_band_of_its_spin_eV": 0.78}, "ground_state": {"method": "r²SCAN", "program": "dft", "energy_above_hull_meV_per_atom": 0, "magnetic_order": "antiferromagnetic", "kind_of_order_is_decided_in_this_method": false}, "notes_on_the_results": {"notes": ["The gap of these bands, 0.42 eV, is well under HSE06's, 1.85, but HSE06 can overstate the gaps of such compounds, so either may be the nearer.", "The real crystal may be a metal, without these band edges.", "The remaining notes are on the crystal's structure and ground state.", "The magnetic order is undecided, since the runs disagree on how the lowest states rank.", "In its magnetic order, a distortion strains the crystal by up to 1.7% and shifts atoms by up to 0.05 Å, which is averaged out in the structure that is given.", "Without a U, the gap in r²SCAN of a compound with moments on an open d shell can be several times too narrow."]}, "run_times": {"this_property": ["r²SCAN single point with band energies, 6 runs (14 atoms, 245 k-points, spin-polarised): from 37 s (bands at 1 k-point) to 87 s (bands at 293 k-points) on 16 vCPUs (AMD EPYC), summing to 6.2 min.", "BoltzTraP2, band interpolation and Boltzmann transport (14 atoms, 6 bands, 702 irreducible k-points): 17 s on 4 vCPUs (Intel Xeon).", "Together these used 1.7 vCPU-hours."]}}